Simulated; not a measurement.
{"formula": "Al2Te3", "space_group": "Cc", "property": "band gap", "method": {"name": "HSE06, without phonons or spin–orbit coupling, but for the values that name the coupling", "program": "dft", "known_error": "In our tests on 150 semiconductors to which it gave 1 to 4 eV, HSE06 missed the measured gap by 0.3 eV on average, and was up to about 1 eV too narrow in ionic ones."}, "notes": ["HSE06's band edges were sought on its k-mesh, at points where the ground state's bands lie at or near their edges, and where its own levels pointed to a narrower gap. So a place that symmetry doesn't fix is usually taken from those bands, and is only rough.", "The change that spin–orbit coupling makes to the gap is from HSE06 made self-consistent with it.", "In our tests on 16 gaps under 4 eV, HSE06 with the coupling was 0.2 eV narrower than measured on average, and it can be 1 eV narrower in an ionic crystal.", "Coordinates of k are in the reciprocal axes of the conventional cell."], "caution": "The crystal's structure or ground state is in some doubt; see the notes after the results.", "structure": {"cell": {"a": 12.688, "b": 7.289, "c": 8.001, "beta": 120.5}, "sites": [["Al", "4a", 0, 0.0657, 0], ["Al", "4a", 0.1607, 0.4051, 0.4919], ["Te", "4a", 0.0237, 0.4184, 0.1069], ["Te", "4a", 0.2095, 0.0847, 0.6382], ["Te", "4a", 0.3627, 0.3961, 0.1146]], "relaxed_in": "r²SCAN+rVV10", "starting_structure": "a calculated one from the Materials Project"}, "values": {"band_gap_eV": 2.08, "gap_type": "indirect", "valence_top_at": "Γ", "conduction_bottom_at": "near k = (0.6, 0.45, −0.17)", "least_direct_gap_eV": 2.23, "least_direct_gap_at": "Γ", "band_gap_with_spin_orbit_eV": 1.93, "least_direct_gap_with_spin_orbit_eV": 2.08}, "measured": ["Measured on Al2Te3 (hexagonal, P63mc): band gap 2.3 eV.", "Measured on Al2Te3 (phase not stated): band gap 2.5 eV.", "Measured on Al2Te3 (phase not stated): band gap 2.4 eV.", "Measured on Al2Te3 (wurtzite, P63mc): optical gap 2.2 eV (300 K)."], "ground_state": {"method": "r²SCAN+rVV10", "program": "dft", "energy_above_hull_meV_per_atom": 5, "band_gap_eV": 1.71, "band_gap_with_spin_orbit_eV": 1.59, "magnetic_order": "none"}, "notes_on_the_results": {"notes": ["The remaining notes are on the crystal's structure and ground state.", "The crystal lies 5 meV per atom above another structure of this formula, one from the Materials Project in space group P2_1/c."]}, "run_times": {"this_property": ["HSE06 single point with band energies, 2 runs (10 atoms): 20 s (16 k-points, bands at 3 k-points) and 32 s (30 k-points, bands at 10 k-points) on 16 vCPUs.", "HSE06+SOC single point with band energies (10 atoms, 16 k-points, bands at 3 k-points): 6.8 min on 16 vCPUs (Intel Xeon).", "Together these used 2.0 vCPU-hours."]}}